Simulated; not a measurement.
{"formula": "V3Pt", "space_group": "Pm-3n", "property": "phonon spectrum", "method": {"name": "harmonic phonons by finite displacements in r²SCAN", "program": "The DFT code for the forces and phonopy 4.13 for the interpolation, with our own scripts for the force constants and sums", "known_error": "In our tests on crystals that r²SCAN makes magnetic metals, the highest optical frequency at Γ, without any longitudinal shift, was typically 4% from the measured one and at worst 19% (12 crystals), but it gave a stable ferromagnet (hcp Co) a large imaginary mode in two programs."}, "notes": ["The force constants are from frozen waves at 6 distinct wavevectors, on a superlattice that is at least 9 Å across.", "Its magnetic state has less symmetry than its space group, as has any distortion that comes with it, which can split modes, and where it makes two kinds of one named point, the softer is listed.", "The electrons are smeared by 0.15 eV, which weakens any anomaly that comes from the Fermi surface.", "On a superlattice under 10 Å across the displacements may be off by 5% or more, since it has few of the long waves on which they rest.", "The sums over the modes are given whether or not the crystal survives to each temperature, and leave out anharmonicity, thermal expansion, the electrons' part and the spins' part.", "The k-points can move a metal's low modes far: in our tests a denser mesh raised one by half in one metal, and made a large imaginary one real in another.", "The spectrum is that of this magnetic state, and weak moments that the real metal lacks could hide an instability.", "An instability that the Fermi surface causes between the calculated wavevectors could be missed, as could a weak one to a uniform strain.", "The Debye temperature is that of a Debye spectrum with the same mean frequency, and can lie far from the usual one, which rests on the sound waves.", "The dispersion's lines are in the reciprocal axes of the conventional cell, and run from Γ up to the wave that doubles the primitive cell. A point with * is interpolated, which is least sure for the lowest branches, and can make a real mode imaginary. On a superlattice under 10 Å across, a low mode with * can be off by half or more, as one was in our test of HfVGe. The moments make some equivalent directions unlike. Each line is only one of those, and its indices don't say which.", "The values leave out spin–orbit coupling.", "The remaining notes are on the crystal's structure and ground state.", "r²SCAN can give a metal moments that are too large, or that the real one lacks, and can choose the wrong order."], "structure": {"cell": {"a": 4.794}, "sites": [["V", "6c", 0.25, 0, 0.5], ["Pt", "2a", 0, 0, 0]], "relaxed_in": "r²SCAN", "starting_structure": "a measured one from the Crystallography Open Database"}, "values": {"has_imaginary_modes": false, "highest_frequency_cm-1": 313, "optical_frequencies_at_gamma_cm-1": [96, 99, 104, 153, 159, 159, 175, 192, 194, 198, 199, 207, 230, 245, 256, 259, 260, 261, 263, 292, 298], "frequencies_at_zone_boundary_cm-1": {"X": [84, 84, 86, 87, 125, 127, 161, 162, 167, 175, 202, 208, 214, 225, 228, 229, 231, 238, 243, 246, 283, 286, 298, 307], "M": [88, 94, 121, 122, 124, 133, 169, 170, 186, 194, 194, 202, 206, 224, 224, 226, 226, 247, 259, 265, 268, 276, 278, 309], "R": [112, 112, 116, 116, 121, 121, 194, 194, 195, 195, 198, 198, 202, 202, 206, 206, 247, 247, 249, 249, 252, 252, 258, 258]}, "dispersion_cm-1": {"(ζ, 0, 0)": {"ζ = 0": [0, 0, 0, 96, 99, 104, 153, 159, 159, 175, 192, 194, 198, 199, 207, 230, 245, 256, 259, 260, 261, 263, 292, 298], "ζ = 1/8*": [28, 29, 51, 95, 103, 104, 153, 158, 165, 175, 191, 198, 199, 200, 207, 232, 246, 249, 256, 258, 264, 272, 295, 298], "ζ = 1/4*": [53, 55, 93, 94, 101, 112, 155, 157, 175, 179, 187, 200, 203, 206, 213, 236, 242, 244, 254, 255, 271, 281, 299, 302], "ζ = 3/8*": [73, 74, 91, 96, 119, 121, 157, 158, 175, 181, 197, 203, 205, 213, 227, 236, 238, 239, 245, 251, 279, 286, 305, 308], "ζ = 1/2": [85, 85, 87, 87, 126, 126, 158, 158, 176, 176, 204, 204, 217, 217, 230, 230, 238, 238, 243, 243, 286, 286, 309, 309]}, "(ζ, ζ, 0)": {"ζ = 0": [0, 0, 0, 96, 99, 104, 153, 159, 159, 175, 192, 194, 198, 199, 207, 230, 245, 256, 259, 260, 261, 263, 292, 298], "ζ = 1/8*": [40, 50, 64, 96, 102, 106, 156, 162, 165, 179, 190, 193, 198, 202, 209, 231, 244, 251, 256, 261, 268, 273, 292, 300], "ζ = 1/4*": [71, 89, 96, 106, 110, 112, 161, 174, 177, 183, 189, 190, 202, 202, 209, 231, 242, 255, 262, 264, 274, 279, 283, 306], "ζ = 3/8*": [88, 94, 106, 114, 120, 125, 166, 183, 188, 190, 192, 197, 199, 203, 209, 228, 244, 251, 259, 268, 269, 274, 280, 311], "ζ = 1/2": [93, 94, 102, 121, 124, 131, 169, 186, 188, 189, 190, 203, 204, 217, 218, 221, 231, 239, 263, 264, 270, 276, 277, 313]}, "(ζ, ζ, ζ)": {"ζ = 0": [0, 0, 0, 96, 99, 104, 153, 159, 159, 175, 192, 194, 198, 199, 207, 230, 245, 256, 259, 260, 261, 263, 292, 298], "ζ = 1/8*": [54, 56, 74, 99, 102, 106, 157, 162, 165, 179, 190, 191, 197, 198, 212, 235, 239, 251, 255, 261, 271, 274, 291, 296], "ζ = 1/4*": [95, 96, 106, 108, 113, 113, 172, 172, 178, 181, 185, 193, 196, 198, 218, 227, 228, 261, 264, 266, 271, 272, 283, 285], "ζ = 3/8*": [110, 111, 113, 116, 119, 119, 180, 182, 185, 191, 193, 194, 200, 208, 216, 218, 227, 252, 254, 260, 261, 265, 269, 269], "ζ = 1/2": [112, 112, 116, 116, 121, 121, 194, 194, 195, 195, 198, 198, 202, 202, 206, 206, 247, 247, 249, 249, 252, 252, 258, 258]}}, "density_of_states": {"bin_width_cm-1": 20, "percent_of_modes": [0, 0, 1, 1, 7, 11, 4, 1, 9, 16, 11, 8, 8, 14, 5, 3]}, "mean_frequency_cm-1": 196, "mean_frequency_by_element_cm-1": {"V": 220, "Pt": 124}, "debye_temperature_of_the_mean_frequency_K": 376, "widest_gap_cm-1": 20, "branch_groups": [{"branches": 6, "range_cm-1": [0, 133], "kinetic_energy_percent": {"Pt": 84, "V": 16}}, {"branches": 18, "range_cm-1": [153, 313], "kinetic_energy_percent": {"V": 95}}], "zero_point_energy_meV_per_atom": 36.5, "vibrational_free_energy_meV_per_atom": {"50 K": 36, "100 K": 34, "200 K": 19, "298 K": -6, "600 K": -126, "1000 K": -343}, "vibrational_entropy_J_per_K_mol_atoms": {"50 K": 1.8, "100 K": 7.9, "200 K": 20.2, "298 K": 29.0, "600 K": 45.7, "1000 K": 58.3}, "isochoric_heat_capacity_J_per_K_mol_atoms": {"50 K": 4.7, "100 K": 13.6, "200 K": 21.0, "298 K": 23.0, "600 K": 24.4, "1000 K": 24.8}, "isochoric_specific_heat_at_298_K_J_per_g_K": 0.265, "mean_on_site_force_constant_N_per_m": {"V": 153, "Pt": 204}, "rms_displacement_along_one_axis_at_298_K_Å": {"V": 0.064, "Pt": 0.058}, "rms_displacement_along_one_axis_at_0_K_Å": {"V": 0.04, "Pt": 0.028}}, "ground_state": {"method": "r²SCAN", "program": "dft", "energy_above_hull_meV_per_atom": 0, "magnetic_order": "antiferromagnetic"}, "notes_on_the_results": {"notes": ["The zone's boundary is listed only where a wave doubles the cell. The softest mode there has 76% of its kinetic energy on Pt and 24% on V, and moves the atoms mostly across the wavevector. Pt moves furthest.", "The forces are those of its calculated antiferromagnetic order at 0 K."]}, "run_times": {"this_property": ["r²SCAN single point, 36 runs (spin-polarised): from 53 s (8 atoms, 864 k-points) to 17 min (16 atoms, 432 k-points) on 16 vCPUs, summing to 3.7 h.", "r²SCAN single point, 4 runs (spin-polarised): from 5.9 min (8 atoms, 864 k-points) to 25 min (16 atoms, 432 k-points) on 32 vCPUs, summing to 68 min.", "phonopy, phonon spectrum and thermal properties from given force constants (8 atoms): 1 s on 4 vCPUs (Intel Xeon).", "phonopy, phonon density of states from given force constants (8 atoms): 1 s on 4 vCPUs (Intel Xeon).", "phonopy, phonon dispersion from given force constants (8 atoms): 1 s on 4 vCPUs (Intel Xeon).", "Together these used 95 vCPU-hours."]}}